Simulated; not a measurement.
{"material": "amorphous Si₈₈Al₁₂ oxynitride with 37% N", "nominal_atomic_percent": {"Al": 4.55, "N": 22.97, "O": 39.11, "Si": 33.37}, "how_its_cells_were_made": "The learned potential PET-MAD-S 1.6 cooled 6 melts of about 100 atoms (starting temperature 4100 to 4500 K) at 90 to 99 K/ps, with its pressure corrected to DFT's, to 45% of their starting temperature, and then to 300 K in a few ps. VASP, in r²SCAN+rVV10 without spin, then relaxed each glass's atoms and volume at 0 K. Springs kept the hot anions from pairing. So fast a quench leaves more disorder than a real glass has, and the composition may really crystallise or unmix.", "cell": "Number 5 of 6. One cell's values scatter about the glass's.", "atoms_in_the_cell": {"Al": 5, "N": 23, "O": 39, "Si": 33}, "structure": {"method": "A learned potential's quench, last relaxed in r²SCAN+rVV10 by our DFT code.", "cubic_cell_side_angstrom": 10.676, "positions_angstrom": {"Al": [[1.51, 1.03, 8.7], [9.75, 6.44, 1.48], [8.8, 3.99, 5.25], [9.59, 3.46, 1.99], [5.94, 4.44, 4.78]], "N": [[3.76, 1.8, 1.92], [10.26, 4.35, 8.95], [2.18, 5.55, 5.67], [6.68, 8.35, 2.39], [2.94, 0.38, 7.54], [2.01, 3.3, 3.77], [9.28, 6.44, 10.39], [8.6, 3.8, 0.47], [8.62, 5.8, 5.61], [4.15, 1.97, 9.64], [1.27, 10.34, 2.15], [7.32, 3.35, 4.35], [0.2, 2.13, 2.01], [10.02, 10.47, 0.56], [4.29, 4.08, 4.05], [7.45, 5.04, 8.72], [8.2, 8.24, 5.18], [9.89, 9.73, 3.49], [8.57, 3.18, 6.92], [7.79, 9.07, 10.49], [2.36, 5.66, 2.6], [1.77, 1.16, 10.48], [0.02, 1.61, 7.92]], "O": [[3.58, 1.3, 4.63], [5.78, 1.38, 3.36], [6.78, 6.86, 10.27], [5.26, 10.04, 8.64], [9.71, 10.26, 6.08], [9.94, 3.46, 3.9], [4.96, 4.74, 9.61], [4.12, 10.03, 2.76], [6.46, 6.17, 4.03], [5.02, 8.64, 0.11], [8.8, 6.31, 2.91], [0.05, 4.88, 1.67], [2.13, 4.31, 8.33], [1.15, 6.57, 8.07], [5.14, 7.18, 8.49], [2.71, 8.14, 1.71], [6.41, 2.7, 8.56], [10.61, 7.48, 6.12], [7.94, 1.24, 10.33], [10.65, 7.89, 1.58], [5.04, 1.39, 6.93], [0.71, 1.14, 4.57], [8.07, 2.03, 2.2], [1.98, 9.37, 4.21], [3.06, 8.79, 9.01], [6.06, 2.91, 0.53], [4.89, 6.34, 1.68], [1.56, 5.8, 10.53], [6.02, 4.43, 6.54], [8.95, 10.34, 8.59], [0.79, 9.9, 8.13], [2.91, 2.9, 6.49], [7.89, 0.5, 4.46], [2.36, 8.28, 6.55], [0.39, 3.77, 6.44], [2.45, 3.63, 0.66], [4.21, 7.4, 3.69], [8.54, 7.61, 8.03], [6.03, 0.03, 1.12]], "Si": [[8.99, 7.25, 6.46], [1.64, 4.91, 1.22], [0.73, 10.37, 3.87], [8.84, 4.88, 9.82], [1.03, 5.3, 9.07], [8.2, 7.55, 9.7], [2.66, 9.41, 2.69], [3.05, 2.14, 0.37], [8.66, 10.49, 10.18], [3.58, 1.49, 6.21], [10.36, 9.39, 1.85], [4.54, 0.79, 8.38], [3.58, 2.59, 3.52], [1.95, 4.15, 6.72], [7.3, 1.84, 3.7], [8.75, 9.82, 4.77], [0.63, 0.87, 1.01], [5.7, 7.16, 2.91], [10.08, 0.07, 7.55], [6.41, 9.07, 0.92], [1.41, 6.93, 6.5], [4.68, 8.58, 9.23], [3.48, 6.86, 2.31], [8.07, 6.72, 4.27], [10.08, 3.19, 7.65], [6.02, 5.93, 9.2], [4.98, 0.6, 2.2], [7.61, 2.46, 0.65], [2.71, 4.84, 4.1], [0.57, 2.49, 3.62], [5.4, 3.17, 9.73], [2.31, 9.37, 7.71], [7.13, 3.81, 7.55]]}}, "density": {"method": "The volume that VASP's r²SCAN+rVV10 gave after the learned potential's quench.", "known_error": "It was 4% from the measured density (root mean square) in 45 oxide glasses and dense films.", "g_per_cm3": 2.74}, "thermal_conductivity": {"method": "Calculated by the harmonic theory of Allen and Feldman, in r²SCAN+rVV10 without spin, by our plane-wave PAW DFT code. That relaxed the cell's atoms again at its volume, to 0.003 eV/Å, and found its force constants by perturbation theory, at 500 eV and Γ. They were interpolated to 4×4×4 wavevectors, with the long-ranged forces of the Born charges. A mode's diffusivity sums its couplings to the others by the heat flux, and we gave that sum's delta function a Gaussian's standard deviation of 1.7 meV, which is four spacings of the lower half of the modes. The modes have Bose–Einstein statistics, and the structure is frozen at every temperature. Anharmonicity, the long free paths of sound waves, any electrons' heat and a film's interfaces are left out.", "known_error": "It usually reads low, and it failed its check on films. For about 55 bulk oxide glasses at room temperature, it gave a median 0.8 of the measured value, and 0.65 to 1.1 for eight in ten. About a quarter of those were measured as diffusivities, which we multiplied by our own heat capacities. For 19 oxide and nitride films the median was 0.8 too, but that range was 0.5 to 1.6, and it predicted the changes between one laboratory's films no better than assuming none. In–Zn and In–Ga–Zn oxides read 0.45 to 0.75, and no oxide of Hf or Zr could be checked. Other temperatures are nearly unchecked, and the cold values can be much lower still, as Si₃N₄'s was at 100 K.", "cautions": ["Some of these results are doubtful; see the notes after them."], "at_300_k_w_per_m_k": 1.13, "along_x_y_and_z_at_300_k_w_per_m_k": [1.12, 1.2, 1.07], "by_temperature_w_per_m_k": {"100 K": 0.456, "150 K": 0.706, "200 K": 0.891, "250 K": 1.03, "300 K": 1.13, "400 K": 1.27, "500 K": 1.36, "600 K": 1.41}, "notes_on_the_results": {"cautions": ["In this cell, halving or doubling the Gaussian changes the value at 100 K by 11%."]}}, "dielectric_response": {"method": "Perturbation theory in r²SCAN+rVV10 by our DFT code, on a shifted 2×2×2 mesh, with the ions' part from the harmonic modes at Γ. One soft mode can dominate that part in a cell.", "known_error": "These weren't themselves checked against measurements. In 356 oxide cells both constants were a median 2% above those of a method in VASP, whose static constant erred by about 25% against measured oxides. That one was 1.6 to 1.8 times too high for five of nine films with much La or Zr, and only 0.4 to 0.6 of the four highest measured constants, those of Nb₂O₅, SrTa₂O₆, LaLuO₃ and a bismuth borate.", "electronic_dielectric_constant": 2.94, "static_dielectric_constant": 5.98, "mean_born_charges_e": {"Al": 2.77, "N": -2.15, "O": -1.79, "Si": 3.2}}, "run_times": ["r²SCAN+rVV10 relaxation, perturbation theory with a field and Allen–Feldman sums in our DFT code (100 atoms): 390 s on 16 vCPUs (AMD EPYC)."]}